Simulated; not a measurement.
{"series": "Binding of C₂H₃N₃, to give Pd(II) with n × 1,2,4-triazole, at a net charge of +2", "what_changes": "the number of ligands, n", "about": "These values are gathered from the members' own records, and the series may have further members that aren't given here. A pair of members is compared in the methods that have both. The methods disagree on it if two put it in opposite orders, each by more than any stated margin, and it's otherwise too close to tell if one is within that margin. Signs are counted likewise. A percentage is null where the mean size is within the margin. Agreement between methods doesn't show that they're right.", "quantities": [{"quantity": "log₁₀ K of binding, with 12 outer waters", "methods_and_checks": ["Single points in def2-TZVPD and SMD water, with any CCSD(T) in a local approximation (DLPNO) and near its basis limit, on B3LYP-D4's structures and vibrations of the lowest forms that a learned potential proposed, at 25 °C. Any CCSD(T) has ωB97M-V's outer waters. All methods share their arrangements, which scatter by about 6 kJ/mol a solute, so small differences between members may be chance. Against 553 binding constants that were measured, or follow from measured constants, ωB97M-V's values with 12 outer waters were 2.5 powers of ten off on average (50% of their mean size), with a mean error of +1.8. The other methods' average misses were: PBE0-D3(BJ) 3.3, r²SCAN-D4 2.9, CCSD(T) 2.5 (on 131). Between like-charged cases that differ only in the ion or the ligand, the 2741 changes were off by 67% of their measured mean size, and 92% of the 1754 of a power of ten or more had the right sign. Within one oxidation state, the 2708 changes were off by 67% of their measured mean size, and 92% of the 1736 of a power of ten or more had the right sign. The check of ωB97M-V, whose marks were 2 powers of ten, 50% and 85%, was missed."], "members": [{"member": "n = 1", "note": "[Pd(H₂O)₄]²⁺ + C₂H₃N₃ ⇌ [Pd(C₂H₃N₃)(H₂O)₃]²⁺ + H₂O. Its record lists a doubt.", "ωB97M-V": 8.9, "PBE0-D3(BJ)": 9.6, "r²SCAN-D4": 9.7, "CCSD(T)": 10.2}, {"member": "n = 2", "note": "[Pd(C₂H₃N₃)(H₂O)₃]²⁺ + C₂H₃N₃ ⇌ [Pd(C₂H₃N₃)₂(H₂O)₂]²⁺ + H₂O.", "ωB97M-V": 9.5, "PBE0-D3(BJ)": 9.2, "r²SCAN-D4": 9.4, "CCSD(T)": 10.5}], "agreement": {"margin": 0.5, "all methods": {"on_each_member's_sign": {"agree": 2, "disagree": 0}, "on_each_pair's_order": {"agree": 0, "disagree": 0, "too_close_to_tell": 1}}, "PBE0-D3(BJ) against ωB97M-V": {"on_each_member's_sign": {"agree": 2, "disagree": 0}, "on_each_pair's_order": {"agree": 0, "disagree": 0, "too_close_to_tell": 1}, "mean_difference": 0.2, "mean_absolute_difference_as_percent_of_the_mean_size": 5.4, "mean_absolute_difference_in_changes_between_members_as_percent_of_their_mean_size": 166.7}, "r²SCAN-D4 against ωB97M-V": {"on_each_member's_sign": {"agree": 2, "disagree": 0}, "on_each_pair's_order": {"agree": 0, "disagree": 0, "too_close_to_tell": 1}, "mean_difference": 0.35, "mean_absolute_difference_as_percent_of_the_mean_size": 4.9, "mean_absolute_difference_in_changes_between_members_as_percent_of_their_mean_size": 150.0}, "CCSD(T) against ωB97M-V": {"on_each_member's_sign": {"agree": 2, "disagree": 0}, "on_each_pair's_order": {"agree": 0, "disagree": 0, "too_close_to_tell": 1}, "mean_difference": 1.15, "mean_absolute_difference_as_percent_of_the_mean_size": 12.5, "mean_absolute_difference_in_changes_between_members_as_percent_of_their_mean_size": 50.0}}}, {"quantity": "log₁₀ K of binding, with no outer waters", "methods_and_checks": ["Single points in def2-TZVPD and SMD water, with any CCSD(T) in a local approximation (DLPNO) and near its basis limit, on B3LYP-D4's structures and vibrations of the lowest forms that a learned potential proposed, at 25 °C. Each species' form was chosen by ωB97M-V, allowing for outer waters, and so needn't be its lowest without them, or in another method. Against 553 binding constants that were measured, or follow from measured constants, ωB97M-V's values with no outer waters were 9.3 powers of ten off on average (185% of their mean size), with a mean error of +9.3. The other methods' average misses were: PBE0-D3(BJ) 10.0, r²SCAN-D4 10.1, LC-ωPBE-D3(BJ) 10.4, CCSD(T) 9.1 (on 188). Between like-charged cases that differ only in the ion or the ligand, the 2741 changes were off by 121% of their measured mean size, and 93% of the 1754 of a power of ten or more had the right sign. Within one oxidation state, the 2708 changes were off by 120% of their measured mean size, and 93% of the 1736 of a power of ten or more had the right sign. The check of ωB97M-V, whose marks were 2 powers of ten, 50% and 85%, was missed."], "members": [{"member": "n = 1", "note": "[Pd(H₂O)₄]²⁺ + C₂H₃N₃ ⇌ [Pd(C₂H₃N₃)(H₂O)₃]²⁺ + H₂O. Its record lists a doubt.", "ωB97M-V": 9.9, "PBE0-D3(BJ)": 11.3, "r²SCAN-D4": 11.1, "LC-ωPBE-D3(BJ)": 11.5, "CCSD(T)": 11.2}, {"member": "n = 2", "note": "[Pd(C₂H₃N₃)(H₂O)₃]²⁺ + C₂H₃N₃ ⇌ [Pd(C₂H₃N₃)₂(H₂O)₂]²⁺ + H₂O.", "ωB97M-V": 8.3, "PBE0-D3(BJ)": 9.4, "r²SCAN-D4": 9.0, "LC-ωPBE-D3(BJ)": 9.9, "CCSD(T)": 9.3}], "agreement": {"margin": 0.5, "all methods": {"on_each_member's_sign": {"agree": 2, "disagree": 0}, "on_each_pair's_order": {"agree": 1, "disagree": 0}}, "PBE0-D3(BJ) against ωB97M-V": {"on_each_member's_sign": {"agree": 2, "disagree": 0}, "on_each_pair's_order": {"agree": 1, "disagree": 0}, "mean_difference": 1.25, "mean_absolute_difference_as_percent_of_the_mean_size": 13.7, "mean_absolute_difference_in_changes_between_members_as_percent_of_their_mean_size": 18.8}, "r²SCAN-D4 against ωB97M-V": {"on_each_member's_sign": {"agree": 2, "disagree": 0}, "on_each_pair's_order": {"agree": 1, "disagree": 0}, "mean_difference": 0.95, "mean_absolute_difference_as_percent_of_the_mean_size": 10.4, "mean_absolute_difference_in_changes_between_members_as_percent_of_their_mean_size": 31.3}, "LC-ωPBE-D3(BJ) against ωB97M-V": {"on_each_member's_sign": {"agree": 2, "disagree": 0}, "on_each_pair's_order": {"agree": 1, "disagree": 0}, "mean_difference": 1.6, "mean_absolute_difference_as_percent_of_the_mean_size": 17.6, "mean_absolute_difference_in_changes_between_members_as_percent_of_their_mean_size": 0.0}, "CCSD(T) against ωB97M-V": {"on_each_member's_sign": {"agree": 2, "disagree": 0}, "on_each_pair's_order": {"agree": 1, "disagree": 0}, "mean_difference": 1.15, "mean_absolute_difference_as_percent_of_the_mean_size": 12.6, "mean_absolute_difference_in_changes_between_members_as_percent_of_their_mean_size": 18.7}}}, {"quantity": "the product's shortest bond from the centre to that ligand, in Å", "methods_and_checks": ["B3LYP-D4 in C-PCM water, with no outer waters. Each species' form was chosen by ωB97M-V, allowing for outer waters, and so needn't be its lowest without them, or in another method."], "members": [{"member": "n = 1", "note": "In [Pd(C₂H₃N₃)(H₂O)₃]²⁺.", "B3LYP-D4": 1.982}, {"member": "n = 2", "note": "In [Pd(C₂H₃N₃)₂(H₂O)₂]²⁺.", "B3LYP-D4": 1.989}]}]}